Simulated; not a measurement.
{"formula": "Ti8CN7", "space_group": "Fm-3m", "property": "relaxed structure and formation energy", "method": {"name": "r²SCAN", "program": "dft", "known_error": "On compounds other than oxides and halides in our tests, it missed measured formation enthalpies by 0.06 eV per atom and volumes by 1.6% on average. Its competing phases and elements may have used one too. Put on one zero, their energies agreed within 0.13 meV per atom in nine of ten, but about one magnetic run in fifty ended in another state."}, "notes": ["A learned potential took the relaxation's first steps, and DFT finished it. No distortion of lower symmetry was looked for, except any that an order of spins or orbitals brings, so the crystal may be unstable against one.", "The hull is built from a list of measured and predicted phases of these elements, in the same method. Most of those were relaxed by a learned potential and then loosely by DFT, which in a few left the potential's cell as it was.", "In our tests the cohesive energies of 22 transition metals missed by 0.4 eV per atom on average, and a compound carries its elements' errors in proportion.", "The states at the Fermi level are averaged over about 0.1 eV.", "A label such as Ti1 counts that element's sites, in the structure's order.", "The formation energy is relative to ω-Ti (lower in r²SCAN than its usual form), graphite and N₂ molecules.", "Our list of phases has no other structure of this formula, so none was compared."], "values": {"formation_energy_eV_per_atom": -1.838, "energy_above_hull_meV_per_atom": 1, "cohesive_energy_eV_per_atom": 6.75, "band_gap_eV": 0.0, "states_at_fermi_level_per_eV_per_atom": 0.38, "unenhanced_sommerfeld_coefficient_mJ_per_K2_per_mol_of_atoms": 0.9, "density_g_per_cm3": 5.36, "volume_Å3_per_atom": 9.55, "magnetic_order": "none", "dimensions_of_bonding": 3, "is_polar": false, "nearest_neighbours_Å": {"Ti–C": 2.1, "Ti–N": 2.12}, "neighbours": {"Ti1": "6 N at 2.12 Å and 12 Ti at 3.00 Å [TiN₆ octahedron]", "Ti2": "1 C at 2.10 Å, 5 N (4 at 2.12 and 1 at 2.14 Å) and 12 Ti (4 at 2.97, 4 at 3.00 and 4 at 3.03 Å) [TiCN₅ octahedron]", "C": "6 Ti at 2.10 Å", "N1": "6 Ti at 2.14 Å", "N2": "6 Ti at 2.12 Å"}, "lowest_mixture_of_other_formulas": [{"formula": "Ti6CN5", "space_group": "C2/m", "share_of_atoms": 0.75, "formation_energy_eV_per_atom": -1.805, "structure_is_from": "Alexandria"}, {"formula": "TiN", "space_group": "Fm-3m", "share_of_atoms": 0.25, "formation_energy_eV_per_atom": -1.943, "structure_is_from": "the Materials Project"}], "energy_above_that_mixture_meV_per_atom": 1}, "structure": {"cell": {"a": 8.488}, "sites": [["Ti", "8c", 0.25, 0.25, 0.25], ["Ti", "24e", 0.2475, 0, 0], ["C", "4a", 0, 0, 0], ["N", "4b", 0.5, 0.5, 0.5], ["N", "24d", 0, 0.25, 0.25]], "relaxed_in": "r²SCAN", "before_relaxation": {"source": "an ordered model of a disordered alloy, made by putting other elements into a structure from the Materials Project or the Crystallography Open Database and relaxing it with the learned potential PET-OMat", "space_group": "Fm-3m", "cell": {"a": 8.53}, "sites": [["Ti", "8c", 0.25, 0.25, 0.25], ["Ti", "24e", 0.2479, 0, 0], ["C", "4a", 0, 0, 0], ["N", "4b", 0.5, 0.5, 0.5], ["N", "24d", 0, 0.25, 0.25]]}}, "notes_on_the_results": {"notes": ["No lower state came from starting with parallel or opposed spins."]}, "run_times": {"relaxation_and_ground_state": ["The learned potential PET-MAD, first guess at the structure, which DFT may not use (16 atoms): 15 s on 4 vCPUs (AMD EPYC).", "r²SCAN single point, 9 runs (16 atoms): from 4 s (6×6×6 k-mesh, light settings) to 15 s (6×6×6 k-mesh, spin-polarised, light settings) on 4 vCPUs (AMD EPYC), summing to 64 s.", "r²SCAN single point, 2 runs (32 atoms, 108 k-points, spin-polarised, light settings): 8 to 9 s each on 16 vCPUs (Intel Xeon).", "r²SCAN relaxation (16 atoms, 6×6×6 k-mesh, 6 steps): 7 s on 4 vCPUs (AMD EPYC).", "r²SCAN relaxation (16 atoms, 11×11×11 k-mesh, 6 steps): 11 s on 16 vCPUs (Intel Xeon).", "r²SCAN single point with band energies (16 atoms, 7×7×7 k-mesh, bands at 68 k-points): 9 s on 4 vCPUs (AMD EPYC).", "Together these used 14 vCPU-minutes."]}}